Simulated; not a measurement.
{"formula": "BaGa2Si2O8", "space_group": "C2/c", "property": "elastic stiffness", "method": {"name": "r²SCAN, from the stresses under strains of about 1% with the atoms relaxed, at 0 K", "program": "dft", "known_error": "In our tests of r²SCAN on semiconductors and insulators without moments, the bulk modulus was typically 6% from the measured one (167 crystals), and the shear modulus 4%, mostly too high (57)."}, "notes": ["The constants are the independent ones, in Voigt's notation, with x along a and y in the plane of a and b.", "The first three moduli are a polycrystal's, as Hill's means of Reuss's and Voigt's bounds, and they give the sound speeds and the Debye temperature. The hydrostatic bulk modulus is a single crystal's, in the limit of zero pressure. The minimum conductivity is Cahill's estimate of what vibrations alone would carry in the same solid fully disordered, at high temperature, and isn't the crystal's.", "An elastically stable crystal can still have unstable vibrations.", "The remaining notes are on the crystal's structure and ground state.", "A real form can lie above another if it is made at high pressure or temperature. DFT can also misrank two forms, as r²SCAN puts rutile above anatase, and hcp Co above bcc.", "The gap in r²SCAN is typically 20 to 30% too narrow, by our tests."], "structure": {"cell": {"a": 13.497, "b": 13.243, "c": 8.75, "beta": 100.86}, "sites": [["Ba", "8f", 0.1861, 0.2499, 0.2157], ["Ga", "8f", 0.0762, 0.1239, 0.534], ["Ga", "8f", 0.1301, 0.434, 0.886], ["Si", "8f", 0.0766, 0.3621, 0.5204], ["Si", "8f", 0.1444, 0.0706, 0.9046], ["O", "8f", 0.0447, 0.3676, 0.9917], ["O", "8f", 0.0604, 0.1172, 0.9967], ["O", "8f", 0.1072, 0.2496, 0.4689], ["O", "8f", 0.1159, 0.4308, 0.3894], ["O", "8f", 0.1353, 0.051, 0.3984], ["O", "8f", 0.1376, 0.3838, 0.6951], ["O", "8f", 0.1425, 0.1187, 0.7341], ["O", "8f", 0.2499, 0.1159, 0.0043]], "relaxed_in": "r²SCAN", "starting_structure": "a measured one from the Crystallography Open Database"}, "values": {"bulk_modulus_GPa": 83.1, "shear_modulus_GPa": 32.8, "young_modulus_GPa": 87.0, "poisson_ratio": 0.33, "elastically_stable": true, "elastic_constants_GPa": {"C11": 140, "C12": 42.8, "C13": 66.9, "C22": 165, "C23": 55.3, "C33": 116, "C44": 28.1, "C55": 38.3, "C66": 23.6, "C15": 12.6, "C25": -15.7, "C35": 1.1, "C46": -3.6}, "density_g_per_cm3": 3.99, "hydrostatic_bulk_modulus_GPa": 82.9, "bulk_modulus_bounds_GPa": [82.9, 83.3], "shear_modulus_bounds_GPa": [30.6, 35.0], "universal_anisotropy_index": 0.72, "bulk_over_shear_modulus": 2.53, "young_moduli_along_x_y_z_GPa": [95.3, 129, 75.6], "linear_compressibilities_along_x_y_z_per_TPa": [3.79, 3.48, 4.79], "longitudinal_sound_speed_km_per_s": 5.64, "transverse_sound_speed_km_per_s": 2.87, "mean_sound_speed_km_per_s": 3.22, "debye_temperature_K": 390, "minimum_lattice_thermal_conductivity_W_per_m_K": 1.1}, "ground_state": {"method": "r²SCAN", "program": "dft", "energy_above_hull_meV_per_atom": 10, "magnetic_order": "none"}, "notes_on_the_results": {"notes": ["The remaining notes are on the crystal's structure and ground state.", "The crystal lies 10 meV per atom above another structure of this formula, one built by analogy with a form of BaAl₂Si₂O₈, in space group P2_1/c."]}, "run_times": {"this_property": ["r²SCAN relaxation in a fixed cell for the elastic constants, 9 runs (52 atoms, 30 k-points): from 19 s (1 step) to 49 s (5 steps) on 16 vCPUs (AMD EPYC), summing to 5.8 min."]}}